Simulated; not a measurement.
{"film": "amorphous In–Ga–Zn oxide (In:Ga:Zn = 3:1:1)", "defect": "an added O₂ molecule", "series": "O₂ molecules in amorphous In–Ga–Zn oxide (In:Ga:Zn = 3:1:1), from site to site", "method": "Plane-wave PAW DFT in our DFT code, at the one k-point (¼, ¼, ¼) and at the film's own fixed lattice. r²SCAN found the structures, with the middle of a smooth cutoff at 330 eV in the searches and then at 540 eV. HSE06, DD-PBE0 and HISS are single points at those structures, at 510 eV. DD-PBE0 has 1/ε∞ = 0.26 of exact exchange, by the film's calculated ε∞, and HISS is a double range-separated hybrid. An even number of electrons was relaxed without spin, and then tested for a lower magnetic state in r²SCAN, but not in the hybrids. \"HSE06, relaxed\" is no single point, but has each structure converged again in HSE06. At each charge DFT relaxed starting structures about the site. Where a first round of those gave a form of the wanted sort, with an even number of electrons, a learned potential proposed more. The lowest form of that sort was taken, which needn't be the lowest in the cell. Where hops were searched, it then settled, step by step, into any lower minimum that it reaches with its charge kept, either over less than 0.2 eV or, if that minimum is no hop away, by a way no higher than its lowest hop. The film wasn't annealed about it. The two added O stay bonded: as a molecule at 0, a superoxide at −1 and a peroxide at −2. Unlike other even forms, the molecule was relaxed with spin, as a triplet, and has to keep at least 1.4 of its spin of 2 on its own atoms. Two separate added O may lie lower, and so may the charge −4, as two oxide ions. The first starts lay within about 3.5 Å of the chosen O, and were followed wherever they relaxed to. No dispersion correction was added, which would lower a molecule's energy in the film. Its turning and rattling are treated as harmonic vibrations, which is crude in a wide void. A formation energy has the Fermi level at the same method's conduction edge, counts O from ½O₂ at rest, and has Kumagai and Oba's correction for a charge's images. A level (q/q′) is the Fermi level at which those charges' lowest forms tie. Unless they say otherwise, levels are counted from the same method's conduction edge in the perfect cell, with its atoms at rest, so a positive one is in the band. The valence edge is that cell's highest filled level, and a level under it means that the holes would rather be in the band. Two charges' forms may lie at different places, and what is calculated from both then includes the energy of that move. The edges are from a 2×2×2 mesh through Γ. Electrons that spread over more than a quarter of the atoms are the band's, and give no value. Atoms' charges and spins, lengths and harmonic wavenumbers are r²SCAN's, the last with all but the defect's own atoms held. A free energy adds the ideal gases, those atoms' modes and an O₂'s spin states, less the chosen O's three modes for each O of the film that those atoms include or replace, and no other change in the film's vibrations or edges. To see whether the glass itself had relaxed, each of r²SCAN's forms was undone and relaxed, which can miss a gain. A form one hop away wasn't, and may include one. It's the end of a hop that was recorded, and others may end lower. In, Ga and Zn count as bonded to O, F or N within 2.65, 2.35 and 2.5 Å, and to Cl within 0.35 more. Two anions are bonded within 2.1 Å, or 2.3 with Cl. A metal's count of O leaves out an added O₂. Its bond to O is broken or made if it passes that length by 0.15 Å on both sides. Coordinates are in Å from the middle of the defect's anions, or from the O that has most of a lone hole, as are a form's distances to the chosen site and to other forms. The film's change leaves out any atom that is added or taken out, with its bonds.", "film's_making": "The film is modelled by 8 cubic, periodic and stoichiometric cells of 168 atoms, with no surface and no hydrogen of their own. A learned potential cooled each from a melt, at 10 K/ps from 1,900 to 700 K, at no pressure. r²SCAN relaxed the cells to zero pressure, though a cube keeps a shear stress of about 1 GPa, and aged them: it put a vacancy (neutral, and +2) or a proton at each O, or a hydride beside each metal atom, relaxed, undid that and relaxed again, and kept any form that was over 0.04 eV lower with no O–O or metal–metal bond. A wider search can still find lower ones. A sputtered or ALD film isn't made so, and its structure may differ.", "known_errors": "At 30 sites of ten such defects in three compositions, r²SCAN's search was repeated with up to twice the starts and other random shakes. Of their 55 forms, 51 kept their energy within 0.05 eV. The other four differed by 0.3 to 0.5 eV (20 to 35% of r²SCAN's mean gap), two each way, so a search can miss a lower form. In cells four times as large, relaxed again in r²SCAN at the lower cutoff and with no new search, 55 formation energies moved by 0.13 eV, and 39 levels by 0.12 (root mean squares; both about 9% of that gap). Those of charged added O, of two holes and of two trapped electrons moved by up to 0.5. At the same structures, 16 r²SCAN levels differed in VASP by 0.04 eV, and 47 formation energies by 0.08 (root mean squares; 3 and 6% of that gap). From each method's conduction edge, 27 two-electron levels of added O, and of N, F or Cl in an O's place, lay on average 0.60 eV higher in r²SCAN than in the RPA with G₀W₀'s edge, and 0.42 higher in HSE06 (20 and 14% of G₀W₀'s gap). DD-PBE0's and HISS's differed from the RPA's by 2 and 4% of it (root mean squares).", "lab_check": "No energy or level of this defect in an amorphous film was compared with a measurement, so those and their trends with composition are unchecked. We found no sound measured energy of a peroxide of In, Ga or Zn. In crystals, the enthalpies of making Li₂O₂, SrO₂ and BaO₂ from their metals' oxides and O₂ were compared with measured ones, at 298 K and with r²SCAN's harmonic modes. HSE06's were too high by 0.29 eV for each added O (a root mean square; 49% of their size), which misses our bar of 0.2 eV, DD-PBE0's by 49%, HISS's by 41% and r²SCAN's by 27%. HSE06's changes between metals were off by 17% of the measured changes, within our bar of 50%. HSE06's gap of amorphous InGaZnO₄ is 21% under measured ones, and DD-PBE0's and HISS's are 8 to 9% over.", "cell": {"atoms": "In42 Ga14 Zn14 O98", "side_Å": 13.0, "film's_density_g/cm³": 6.27}, "site": "cell 3, site 85, an O that was chosen beside its cell's widest void", "cell's_gap_eV": {"r²SCAN": 1.14, "HSE06": 2.22, "DD-PBE0": 3.01, "HISS": 3.12, "HSE06, relaxed": 2.33}, "calculated_static_permittivity_in_the_correction": 13.9, "charges": [{"charge": "0", "starting_structures": "28, of which 3 shared their charge with a band, or had another spin on the molecule", "it_is": "a triplet O₂ molecule", "bonds": ["O–O at 1.209 Å"], "its_anions": [{"atom": "O", "its_metals_(and_how_many_O_each_has)": "none", "Bader_charge_e": -0.05, "spin": 0.95}, {"atom": "O", "its_metals_(and_how_many_O_each_has)": "none", "Bader_charge_e": -0.06, "spin": 0.91}], "from_the_chosen_site_Å": 2.37, "film's_change": {"furthest_move": "O by 0.26 Å"}, "atoms_within_3.5_Å_xyz": "O -0.52 -0.30 0.02; O 0.52 0.30 -0.02; O 0.48 -1.21 -2.28; Zn 1.69 -1.82 -0.97; O -2.24 1.62 -0.05; O 0.15 -0.93 2.63; O 0.16 2.04 2.26; O 0.93 -2.86 0.52; Ga -0.62 0.65 3.12; In -0.96 3.04 0.82; O 2.87 1.41 0.82; O -2.60 -2.05 0.60; O 0.79 3.26 -0.52; Ga 1.98 -1.10 2.59; O -0.74 1.78 -2.91", "its_own_atoms'_wavenumbers_cm⁻¹": [1560, 207, 174, 134, 105, 96], "formation_energy_eV": {"r²SCAN": 0.51, "HSE06": 0.9, "DD-PBE0": 0.88, "HISS": 0.79, "HSE06, relaxed": 0.89}, "to_add_for_a_free_energy_eV": {"against": "0.2 bar of O₂", "100 °C": 0.62, "250 °C": 0.84}}, {"charge": "−1", "starting_structures": "14, of which 1 shared their charge with a band, or had another spin on the molecule", "it_is": "a superoxide ion", "bonds": ["O–O at 1.321 Å"], "its_anions": [{"atom": "O", "its_metals_(and_how_many_O_each_has)": "In at 2.39 Å (5 O)", "Bader_charge_e": -0.32, "spin": 0.51}, {"atom": "O", "its_metals_(and_how_many_O_each_has)": "In at 2.24 Å (5 O), Ga at 2.30 Å (4 O)", "Bader_charge_e": -0.47, "spin": 0.41}], "from_the_chosen_site_Å": 3.31, "film's_change": {"furthest_move": "O by 1.43 Å", "move_over_0.5_Å": "1 O, 1 In and 1 Zn", "bonds_broken": "1 In–O and 1 Zn–O", "bonds_made": "3 In–O and 1 Zn–O"}, "atoms_within_3.5_Å_xyz": "O 0.29 0.02 -0.59; O -0.29 -0.02 0.59; O -1.29 2.22 -0.55; In -2.35 -0.82 0.95; In -1.26 0.86 -2.20; Ga 0.61 0.12 2.70; In 0.43 2.71 0.60; O -2.63 -0.62 -1.14; O 1.49 1.58 2.00; O 1.50 -1.38 2.19; O -1.29 -2.69 0.41; O -1.18 -0.49 2.96; O 1.76 -1.59 -2.43; O 0.56 1.37 -3.15", "its_own_atoms'_wavenumbers_cm⁻¹": [1177, 459, 276, 238, 194, 143], "highest_filled_Kohn–Sham_level,_where_it's_over_the_valence_edge_and_lies_at_the_defect,_from_the_conduction_edge_eV": {"r²SCAN": -0.72, "HSE06": -1.88, "DD-PBE0": -2.69, "HISS": -2.96, "HSE06, relaxed": -1.66}, "formation_energy_eV": {"r²SCAN": 0.72, "HSE06": 1.09, "DD-PBE0": 0.73, "HISS": 0.59, "HSE06, relaxed": 1.03}, "of_which_the_images'_correction_in_r²SCAN_eV": 0.05, "to_add_for_a_free_energy_eV": {"against": "0.2 bar of O₂", "100 °C": 0.7}}, {"charge": "−2", "starting_structures": "40", "it_is": "a peroxide ion", "bonds": ["O–O at 1.488 Å"], "its_anions": [{"atom": "O", "its_metals_(and_how_many_O_each_has)": "In at 2.24 Å (5 O), In at 2.31 Å (5 O)", "Bader_charge_e": -0.64}, {"atom": "O", "its_metals_(and_how_many_O_each_has)": "Ga at 2.03 Å (4 O), In at 2.14 Å (5 O), In at 2.40 Å (5 O)", "Bader_charge_e": -0.78}], "from_the_chosen_site_Å": 3.56, "film's_change": {"furthest_move": "O by 1.55 Å", "move_over_0.5_Å": "4 O, 1 In and 1 Zn", "bonds_broken": "3 In–O and 2 Zn–O", "bonds_made": "5 In–O and 1 Zn–O"}, "its_own_atoms'_wavenumbers_cm⁻¹": [882, 537, 367, 316, 266, 217], "highest_filled_Kohn–Sham_level,_where_it's_over_the_valence_edge_and_lies_at_the_defect,_from_the_conduction_edge_eV": {"r²SCAN": -0.42, "HSE06": -1.53, "DD-PBE0": -2.33, "HISS": -2.55, "HSE06, relaxed": -1.47}, "formation_energy_eV": {"r²SCAN": 0.67, "HSE06": 0.92, "DD-PBE0": 0.22, "HISS": -0.01, "HSE06, relaxed": 0.84}, "of_which_the_images'_correction_in_r²SCAN_eV": 0.27, "to_add_for_a_free_energy_eV": {"against": "0.2 bar of O₂"}}], "between_the_charges'_forms_in_r²SCAN_Å": {"0 and −1": 1.5, "0 and −2": 1.6, "−1 and −2": 0.3}, "levels_from_the_conduction_edge_eV": {"(0/−2)": {"r²SCAN": 0.08, "HSE06": 0.01, "DD-PBE0": -0.33, "HISS": -0.4, "HSE06, relaxed": -0.02}, "(0/−1)": {"r²SCAN": 0.22, "HSE06": 0.19, "DD-PBE0": -0.16, "HISS": -0.2, "HSE06, relaxed": 0.14}, "(−1/−2)": {"r²SCAN": -0.05, "HSE06": -0.17, "DD-PBE0": -0.51, "HISS": -0.59, "HSE06, relaxed": -0.19}}, "correlation_energy_U,_the_second_electron's_level_less_the_first's_eV": {"r²SCAN": -0.27, "HSE06": -0.36, "DD-PBE0": -0.35, "HISS": -0.39, "HSE06, relaxed": -0.34}, "stablest_of_these_charges_at_the_conduction_edge,_before_any_hop": {"r²SCAN": "0", "HSE06": "0", "DD-PBE0": "−2", "HISS": "−2", "HSE06, relaxed": "−2"}, "those_methods_agree_on_it": false, "note_on_the_runs": "A run of rough relaxations has up to four, with the time of all and the steps of the longest.", "run_times": ["rough r²SCAN relaxations of a search, in our DFT code, 8 runs (168 to 170 atoms): 112 to 2,306 s each on 8 vCPUs (AMD EPYC, Intel Xeon).", "rough r²SCAN relaxations of a search, in our DFT code, 28 runs (168 to 170 atoms): 61 to 2,289 s each on 4 vCPUs (AMD EPYC, Intel Xeon).", "relaxations with a learned potential, and not DFT, 2 runs (170 atoms): 7 to 8 s each on one shared H100.", "r²SCAN relaxation and single point, in our DFT code (170 atoms): 537 s on 16 vCPUs (AMD EPYC).", "single points in HSE06, DD-PBE0, HISS, with the search for lower states, in our DFT code, 3 runs (170 atoms): 50 to 229 s each on one H100.", "HSE06 relaxation and single point, in our DFT code, 3 runs (170 atoms): 35 to 86 s each on one H100.", "r²SCAN force constants by finite differences, in our DFT code, 4 runs (168 to 170 atoms): 428 to 927 s each on 8 vCPUs (AMD EPYC, Intel Xeon).", "r²SCAN relaxation and single point, in our DFT code, 5 runs (168 to 170 atoms): 185 to 624 s each on 8 vCPUs (AMD EPYC, Intel Xeon).", "the molecule O₂ in each method, in our DFT code (2 atoms): 46 s on one H200.", "single points in HSE06, DD-PBE0, HISS, with the search for lower states, in our DFT code (168 atoms): 48 s on one H200.", "HSE06 relaxation and single point, in our DFT code (168 atoms): 31 s on one H200.", "single points in r²SCAN, HSE06, DD-PBE0, HISS, with the search for lower states, in our DFT code (168 atoms): 135 s on one H200.", "single points in HSE06, with the search for lower states, in our DFT code (168 atoms): 39 s on one H200."]}